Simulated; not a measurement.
{"formula": "Ba4LaSn3O12", "space_group": "Im-3m", "property": "Mössbauer parameters", "of": {"nucleus": "119Sn"}, "method": {"name": "r²SCAN", "program": "dft", "known_error": "In our tests its isomer shifts missed 27 measured ones by 0.12 mm/s on average, and its splittings were typically a quarter off, and too large for tin(II)."}, "notes": ["The parameters are for atoms at rest. Velocities are for the γ ray of 23.87 keV. The splitting has the sign of eQVzz, for the excited level's tabulated quadrupole moment Q of −132 mb (Stone, IAEA, INDC(NDS)-0833, 2021).", "The hyperfine field rests on the calculated magnetic order, leaves out its orbital and dipolar parts, and isn't given as a value. At Sb in Pd₂MnSb it was 15% too large (Phys. Rev. C 13, OSTI 7362589).", "The isomer shift is against CaSnO₃ or SnO₂, from the density at the nucleus by a straight line that is fitted to the measured shifts of 27 sites. How well it ranks similar crystals hasn't been tested.", "Spin–orbit coupling is left out, which can move the gradients at and beside Sn. In our tests it moved some heavy elements' by next to nothing, and Bi's in Bi₂Se₃ by over half.", "The gradients are those of the magnetic state, whose order, uneven filling of the orbitals or slight distortion can give a site a gradient or an asymmetry that the structure's symmetry forbids.", "The remaining notes are on the crystal's structure and ground state.", "Without a U, r²SCAN can turn an insulating oxide or halide with moments into a metal.", "r²SCAN can give a metal moments that are too large, or that the real one lacks, and can choose the wrong order."], "caution": "The crystal's structure or ground state is in some doubt; see the notes after the results.", "structure": {"cell": {"a": 8.538}, "sites": [["Ba", "8c", 0.25, 0.25, 0.25], ["La", "2a", 0, 0, 0], ["Sn", "6b", 0, 0.5, 0.5], ["O", "12d", 0.25, 0, 0.5], ["O", "12e", 0.2692, 0, 0]], "relaxed_in": "r²SCAN", "starting_structure": "a calculated one from the Alexandria database"}, "values": {"sites": {"Sn": {"isomer_shift_mm_per_s": 0.21, "quadrupole_splitting_mm_per_s": 1.62, "Vzz_1e21_V_per_m2": -19.5, "asymmetry": 0, "Vzz_axis": "along ⟨100⟩ (towards a neighbouring O)", "contact_hyperfine_field_T": null}}}, "ground_state": {"method": "r²SCAN", "program": "dft", "energy_above_hull_meV_per_atom": 74, "magnetic_order": "ferromagnetic", "kind_of_order_is_decided_in_this_method": false}, "notes_on_the_results": {"notes": ["At Sn the calculation gives a contact hyperfine field of −4.7 T, counted as positive along the crystal's net spin moment.", "By Löwdin's projections, Sn's valence shell holds 0.79 s and 1.51 p electrons, of which the p orbital along the axis of Vzz holds 0.52 electrons, and the two across it 0.50 each on average. These counts move charge from anions to cations, so they compare only between sites with like neighbours, and to about 0.03 electron. In our tests an imbalance of under 0.2 electron followed the gradient poorly. In a few test crystals an s electron was worth about +3.6 mm/s of shift, and a p electron −0.4.", "The remaining notes are on the crystal's structure and ground state.", "The magnetic order is undecided, since a rougher run with opposed spins, which are slight within the atomic spheres, ended near or below parallel spins and wasn't followed up.", "The ground state's Fermi level lies about 0.1 eV below a gap of about 3.7 eV, with 1 hole between them for every 20 atoms. A functional without exact exchange, or a high symmetry, can spread out a carrier that the real crystal traps."]}, "run_times": {"this_property": ["r²SCAN single point with electric field gradients, 2 runs (20 atoms, spin-polarised): 20 s (7×7×7 k-mesh) and 25 s (9×9×9 k-mesh) on 16 vCPUs (AMD EPYC).", "r²SCAN single point (20 atoms, 7×7×7 k-mesh, spin-polarised): 24 s on 16 vCPUs (AMD EPYC).", "Together these used 18 vCPU-minutes."]}}